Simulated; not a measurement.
{"formula": "Ca2Pd3Ge", "space_group": "R-3m", "property": "band gap", "method": {"name": "HSE06, without phonons or spin–orbit coupling", "program": "dft", "known_error": "In our tests HSE06 closed several narrow gaps, of up to 0.3 eV, and an optical one of 0.75 eV. A zero can also be false where the real crystal has a lower symmetry."}, "structure": {"cell": {"a": 5.605, "c": 12.356}, "sites": [["Ca", "6c", 0, 0, 0.3717], ["Pd", "9d", 0.5, 0, 0.5], ["Ge", "3a", 0, 0, 0]], "relaxed_in": "r²SCAN", "starting_structure": "a calculated one from the Materials Project"}, "values": {"band_gap_eV": 0.0}, "ground_state": {"method": "r²SCAN", "program": "dft", "energy_above_hull_meV_per_atom": 0, "band_gap_eV": 0.0, "magnetic_order": "none"}, "run_times": {"this_property": ["HSE06 single point with band energies (6 atoms, 5×5×5 k-mesh, bands at 8 k-points): 67 s on 16 vCPUs (Intel Xeon)."]}}